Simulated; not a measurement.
{"material": "amorphous Sb₂₇Se₇₃", "family": "selector and phase-change alloys", "design": {"base": "Se", "second": "Sb", "second_percent": 27, "third": null, "third_percent": 0, "fourth": null, "fourth_percent": 0}, "nominal_atomic_percent": {"Sb": 27.0, "Se": 73.0}, "method": "One cell of this glass, which learned potentials quenched from the melt and DFT then relaxed. One cell's values scatter about the glass's. The melts were cooled under a load, which was chosen to bring six trial glasses near their measured densities. So fast a quench leaves more disorder than a real glass has, and the composition may really crystallise or unmix. VASP then calculated the cells in r²SCAN+rVV10 at one k-point, without spin. A cell counts as relaxed if no force is over 0.15 eV/Å. A learned potential proposes how the ions follow a strain or a field, and directions in which it slides are pinned. That can leave one cell's modulus a fifth too high. The moduli are Voigt's averages, an upper bound. Neighbours are counted within 0.4 Å of the sum of their covalent radii but not across four-membered rings, and their means are over the atoms. The mean bond length averages each kind of bond's median. The formation energy is from the elements' crystals and molecules, whose runs had their own cutoff and k-meshes, with no correction. The electrons' responses are plain r²SCAN's. The spectrum is of independent electrons on a finer mesh, with the empty bands raised by HSE06's shift. Tauc's line is fitted where α is 100,000 to 400,000 per cm. The index is at 1550 nm, from that spectrum alone. The index leaves out the defects' absorption, below the Tauc gap or under 0.25 eV in r²SCAN. A nearly gapless cell's index can be a fifth from the others'.", "check_against_measurements": {"summary": "Against measurements on chalcogenide films and glasses, this method's mean error, and its root-mean-square error in a change, were: density 3% low and 4% (32 cases, and 1 with no value); Young's modulus 14% low and 20% (32 cases); index 7% high and 11% (18 cases); dielectric constant κ 4% high and 24% (8 cases, and 2 with no value); Tauc gap 22% low and 29% (27 cases). Over amorphous materials of all sorts, they were 1% high and 2% for 50 bond lengths, and 1% high and 13% for 53 coordination numbers. Between like materials the Tauc gap did no better than predicting no change. There were too few cases to judge dielectric constant κ. No formation energy or thermal conductivity was compared.", "properties": {"density": {"bar": "met", "least_change_taken_as_resolved": "10%"}, "Young's modulus": {"bar": "missed, with an error in a change of 20%, against a bar of 13% and 44% for predicting no change", "least_change_taken_as_resolved": "22%"}, "refractive index": {"bar": "missed, with an error in a change of 11%, against a bar of 3.5% and 22% for predicting no change", "least_change_taken_as_resolved": "13%"}, "mean bond length": {"bar": "missed, with an error in a change of 2.7% among films, against a bar of 2% and 22% for predicting no change", "least_change_taken_as_resolved": "4%"}, "mean coordination number": {"bar": "missed, with an error in a change of 13% (15% among films), against a bar of 10% and 69% for predicting no change", "least_change_taken_as_resolved": "17%"}}, "failed": {"Tauc gap, between like materials": "an error in a change of 29%, against a bar of 9% and 24% for predicting no change"}}, "atoms_in_the_cell": {"Sb": 28, "Se": 75}, "density_g_per_cm3": 4.9, "youngs_modulus_gpa": 17.682, "mean_bond_length_angstrom": 2.56, "formation_energy_ev_per_atom": -0.079, "bulk_modulus_gpa": 14.267, "shear_modulus_gpa": 6.835, "failures": [], "structure_from_the_learned_potential": {"cubic_cell_side_angstrom": 14.39, "positions_angstrom": {"Sb": [[2.69, 10.538, 9.209], [9.044, 5.96, 4.485], [11.852, 14.337, 5.282], [10.104, 4.183, 7.843], [12.681, 6.978, 8.41], [8.757, 4.978, 12.621], [4.462, 6.026, 12.259], [11.803, 1.657, 9.109], [8.834, 1.96, 4.508], [13.107, 4.771, 0.999], [6.469, 12.029, 13.442], [6.414, 8.581, 0.799], [10.452, 12.243, 8.305], [7.765, 9.501, 5.37], [8.367, 13.819, 1.632], [3.04, 0.116, 11.188], [6.479, 11.439, 8.566], [12.834, 9.512, 11.534], [5.197, 6.908, 4.07], [10.407, 12.809, 12.183], [5.5, 1.211, 2.306], [12.948, 8.85, 2.119], [1.056, 3.174, 12.843], [7.302, 7.409, 9.703], [1.874, 5.466, 3.959], [0.756, 6.758, 11.553], [2.623, 4.858, 7.44], [6.323, 4.768, 1.371]], "Se": [[1.319, 11.006, 6.907], [6.784, 7.371, 12.3], [8.715, 9.9, 7.872], [4.847, 12.578, 3.181], [8.768, 13.768, 6.82], [4.638, 13.526, 0.106], [9.97, 6.58, 6.907], [9.804, 8.331, 3.8], [14.034, 2.817, 2.985], [13.667, 3.217, 8.535], [13.334, 6.419, 3.006], [2.984, 12.466, 12.759], [4.726, 10.056, 14.046], [8.067, 4.796, 10.068], [9.51, 5.223, 1.294], [12.13, 2.982, 12.239], [9.231, 9.154, 12.822], [1.22, 11.506, 11.075], [9.237, 13.838, 10.018], [14.189, 13.713, 4.359], [11.774, 1.028, 0.632], [1.411, 12.255, 1.679], [3.283, 14.334, 3.224], [2.851, 7.819, 4.593], [0.468, 5.382, 6.128], [8.171, 0.001, 13.556], [3.892, 4.263, 5.26], [5.699, 12.82, 5.377], [6.609, 3.681, 13.367], [8.808, 12.439, 4.873], [0.436, 8.884, 0.32], [12.763, 0.852, 11.422], [0.75, 1.198, 5.355], [12.682, 13.937, 7.797], [5.741, 9.343, 3.205], [1.173, 5.198, 0.135], [8.099, 11.264, 0.999], [2.608, 1.814, 8.135], [6.203, 1.287, 4.799], [7.985, 3.397, 6.566], [4.496, 6.685, 0.666], [8.724, 10.974, 11.34], [2.904, 8.125, 11.996], [9.824, 2.549, 12.648], [5.249, 10.603, 6.337], [12.063, 6.481, 13.466], [4.177, 3.421, 1.937], [2.047, 10.415, 2.882], [12.043, 3.444, 6.15], [14.239, 11.122, 0.12], [6.665, 7.24, 6.205], [10.866, 3.936, 4.051], [13.501, 10.683, 7.53], [11.103, 8.088, 10.198], [5.151, 5.909, 9.342], [5.506, 9.644, 10.07], [11.009, 13.736, 2.126], [8.196, 2.609, 2.051], [11.235, 10.141, 13.613], [1.946, 4.579, 10.787], [0.557, 7.936, 9.232], [3.212, 1.907, 13.261], [0.08, 9.839, 4.042], [4.998, 1.974, 7.84], [12.507, 8.811, 6.535], [13.879, 0.247, 0.185], [11.13, 11.819, 4.976], [3.883, 12.789, 8.834], [0.975, 1.757, 1.48], [10.449, 7.261, 0.598], [2.015, 14.247, 7.02], [5.647, 0.26, 11.128], [5.656, 2.338, 10.052], [3.652, 7.213, 8.042], [12.411, 11.91, 10.568]]}}, "structure_relaxed_by_dft": {"cubic_cell_side_angstrom": 14.679, "positions_angstrom": {"Sb": [[2.793, 10.941, 9.533], [9.127, 6.079, 4.611], [12.359, 14.59, 5.508], [10.363, 4.536, 7.949], [12.886, 7.211, 8.846], [8.952, 5.021, 12.941], [4.651, 6.208, 12.661], [11.861, 1.698, 9.069], [9.207, 2.147, 4.732], [13.511, 5.106, 0.931], [7.019, 12.311, 14.298], [7.265, 8.971, 1.118], [10.417, 12.256, 8.403], [7.757, 9.569, 5.23], [8.765, 14.612, 1.993], [2.973, 0.149, 11.612], [6.543, 11.696, 8.679], [12.913, 9.674, 11.941], [5.25, 6.855, 4.132], [10.712, 13.241, 12.192], [5.603, 1.294, 2.469], [13.248, 9.178, 2.235], [1.013, 3.294, 13.081], [7.409, 6.888, 9.76], [1.886, 5.529, 4.025], [0.885, 6.913, 11.953], [2.571, 4.834, 7.537], [6.478, 4.915, 1.347]], "Se": [[1.729, 10.409, 7.128], [6.893, 7.598, 12.217], [8.647, 10.191, 8.514], [4.937, 12.898, 3.318], [8.919, 13.83, 6.87], [4.94, 13.862, 14.47], [10.232, 6.897, 6.826], [9.681, 8.425, 3.595], [14.139, 2.649, 2.991], [13.686, 3.374, 8.791], [13.751, 6.692, 2.982], [3.323, 12.687, 13.082], [5.51, 10.164, 14.316], [8.16, 4.508, 10.358], [9.935, 5.205, 1.082], [12.151, 2.797, 12.529], [9.241, 9.485, 13.099], [1.272, 11.423, 11.399], [9.351, 13.999, 10.08], [0.14, 14.224, 4.702], [12.049, 1.033, 0.45], [1.479, 12.548, 1.629], [3.448, 0.038, 3.324], [2.927, 7.894, 4.386], [0.491, 5.584, 6.204], [8.393, 14.649, 14.134], [3.983, 4.433, 5.338], [6.027, 13.14, 5.382], [6.75, 3.828, 13.655], [9.343, 12.603, 4.869], [0.273, 9.299, 0.289], [12.718, 0.772, 11.453], [0.542, 1.849, 4.991], [12.98, 14.251, 8.028], [5.852, 9.457, 3.318], [1.339, 5.268, 0.098], [8.446, 11.381, 1.552], [2.138, 1.369, 7.84], [6.537, 1.395, 4.907], [8.251, 3.643, 6.691], [4.921, 6.918, 0.599], [8.377, 11.447, 12.059], [3.061, 8.279, 12.31], [9.817, 2.507, 12.854], [5.398, 10.964, 6.409], [12.526, 6.662, 13.717], [4.36, 3.541, 1.987], [2.062, 10.651, 2.772], [12.223, 3.633, 6.316], [14.386, 11.564, 0.193], [6.646, 7.401, 6.26], [11.075, 4.169, 4.162], [14.182, 10.911, 7.694], [11.23, 8.183, 10.628], [5.074, 5.725, 9.545], [5.11, 9.917, 10.045], [11.333, 14.234, 2.234], [8.643, 2.573, 2.118], [11.279, 10.354, 13.944], [1.991, 4.718, 11.09], [0.501, 8.065, 9.633], [3.175, 1.968, 13.558], [0.176, 10.238, 4.114], [4.513, 1.703, 7.657], [12.802, 9.133, 7.02], [14.168, 0.204, 0.137], [11.644, 12.063, 5.175], [3.735, 13.25, 8.898], [0.897, 1.842, 1.336], [10.728, 7.335, 0.466], [2.073, 13.754, 7.239], [5.536, 0.416, 11.172], [5.181, 2.305, 9.82], [3.597, 7.108, 8.307], [12.473, 11.979, 10.728]]}}, "run_times": ["melt and quench on a learned NEP in LAMMPS, and an anneal on PET-MAD-S 1.6, 6 runs (97 to 103 atoms): 683 to 880 s each on 4 vCPUs (Intel Xeon).", "r²SCAN+rVV10 relaxation in VASP, 6 runs (97 to 103 atoms): 766 to 1,634 s each on 16 vCPUs (AMD EPYC, Intel Xeon).", "a step, with no result, 4 runs: 73 to 148 s each on 16 vCPUs (AMD EPYC, Intel Xeon).", "r²SCAN+rVV10 elastic constants in VASP, 6 runs (97 to 103 atoms): 777 to 1,485 s each on 16 vCPUs (AMD EPYC, Intel Xeon).", "HSE06 levels in VASP, 4 runs (97 to 103 atoms): 166 to 313 s each on 16 vCPUs (AMD EPYC, Intel Xeon).", "r²SCAN optical spectrum in VASP, 4 runs (97 to 103 atoms): 617 to 1,154 s each on 16 vCPUs (AMD EPYC, Intel Xeon)."]}